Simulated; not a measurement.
{"material": "amorphous Al₀.₈Ta₀.₂O₁.₇ on 4H-SiC", "family": "amorphous insulators on GaN and silicon carbide", "design": {"channel": "4H-SiC", "host": "Al", "guest": "Ta", "share": 0.2, "nitrogen": 0}, "what": "one periodic stack of amorphous Al₀.₈Ta₀.₂O₁.₇ and 4H-SiC(0001), with two interfaces", "formula": "Al32Ta8C120H24O80Si120", "method": "Quenched from the melt with the learned potential PET-MAD, and partly relaxed in r²SCAN with the channel's inner planes held. The barriers use this stack's line-up, HSE06 edges for the channel, and dielectric-dependent PBE0 edges for the vibrating glass. The channel is two mirrored halves, whose backs are capped with hydrogen and face each other across a gap.", "check_against_measurements": {"summary": "Barriers for holes were compared with 18 photoemission values from three groups, mostly of simple oxides on GaN. A change of insulator within one group's values was 0.63 eV off, against 1.03 eV for predicting no change, but among the metal oxides alone it was hardly better than predicting no change. Barriers for electrons failed the same check (1.6 eV off, no better than no change), and oxynitrides, the interface's own dipole and the other properties are unchecked.", "properties": {"barrier for holes": {"bar": "missed, with an error in a change of 0.63 eV, where 0.5 was allowed and predicting no change gives 1.03", "least_change_taken_as_resolved": "0.65 eV"}}, "failed": {"barrier for electrons": "an error in a change of 1.63 eV, against a bar of 0.50 and 1.60 for predicting no change"}}, "known_limit": "Against 12 measured cases on GaN and SiC, ten of this method's conduction edges were within about 0.8 eV, as often high as low. MgO's was about 3 eV too low, and that of an oxide of Al and Ti 1.5 eV too high. So a change in the barrier for electrons between insulators was no better than predicting none.", "caveats": ["By our own rule, a cell is partly crystallised if its cations' strongest Bragg peak is over half a perfect crystal's. Glassy ones have 0.15 to 0.4 of it, and some lie between.", "The hybrid's gaps of these glasses can miss those of real films by about 2 eV either way. Silica's is 9.9 eV against a measured 8.9 (Afanas'ev and Stesmans, 2000), and MgO's barriers on GaN are 2.3 eV for holes and 0.1 for electrons, against a measured 1.2 and 2.8 (Supardan and colleagues, 2019)."], "against_photoemission": "This very pair wasn't compared. In the check's Al₂O₃ on 4H-SiC, the insulator's conduction edge over the channel's valence edge is 0.82 eV below one group's measured value, and the barrier for holes is 0.71 eV above one group's measured value. This design may miss by another amount.", "quench_ps": 13.8, "partly_crystallised": false, "strongest_bragg_peak_of_the_cations": 0.222, "barriers_ev": {"electrons": 1.552, "holes": 2.412}, "r2scan_gap_at_one_k_point_ev": 3.109, "largest_force_left_ev_angstrom": 0.093, "structure_from_learned_potential": {"lattice_angstrom": [[9.228, 5.328, 0.0], [-9.228, 5.328, 0.0], [0.0, 0.0, 44.648]], "sites_fractional": [["Si", 0.9966, 0.4967, 0.6139], ["Si", 0.1672, 0.8351, 0.6129], ["Si", 0.003, 0.0084, 0.6139], ["Si", 0.1671, 0.3354, 0.6134], ["Si", 0.3353, 0.6689, 0.6138], ["Si", 0.335, 0.1687, 0.6134], ["Si", 0.5006, 0.5051, 0.6151], ["Si", 0.667, 0.838, 0.6138], ["Si", 0.5018, 0.0008, 0.612], ["Si", 0.6714, 0.3394, 0.6154], ["Si", 0.8383, 0.6699, 0.6141], ["Si", 0.8334, 0.1705, 0.6138], ["C", 0.1655, 0.6664, 0.6007], ["C", 0.3343, 0.0003, 0.599], ["C", 0.1697, 0.1708, 0.5993], ["C", 0.3336, 0.5017, 0.5999], ["C", 0.5006, 0.8344, 0.5987], ["C", 0.5032, 0.3382, 0.6014], ["C", 0.6694, 0.6706, 0.6009], ["C", 0.8338, 0.0036, 0.6], ["C", 0.6676, 0.1707, 0.6], ["C", 0.8343, 0.5022, 0.5993], ["C", 0.0026, 0.8394, 0.6], ["C", 1.0, 0.3335, 0.5994], ["Si", 0.1663, 0.6664, 0.5577], ["Si", 0.3332, 0.9998, 0.557], ["Si", 0.1671, 0.1674, 0.5573], ["Si", 0.3334, 0.5001, 0.5576], ["Si", 0.5, 0.8332, 0.557], ["Si", 0.501, 0.3347, 0.5582], ["Si", 0.667, 0.6672, 0.558], ["Si", 0.8333, 0.0006, 0.5576], ["Si", 0.6671, 0.1678, 0.5575], ["Si", 0.8331, 0.5, 0.5575], ["Si", 0.0004, 0.8346, 0.5575], ["Si", 0.9997, 0.3331, 0.5573], ["C", 0.1667, 0.5, 0.5434], ["C", 0.3333, 0.8333, 0.5434], ["C", 0.1667, 1.0, 0.5434], ["C", 0.3333, 0.3333, 0.5434], ["C", 0.5, 0.6667, 0.5434], ["C", 0.5, 0.1667, 0.5434], ["C", 0.6667, 0.5, 0.5434], ["C", 0.8333, 0.8333, 0.5434], ["C", 0.6667, 1.0, 0.5434], ["C", 0.8333, 0.3333, 0.5434], ["C", 0.0, 0.6667, 0.5434], ["C", 0.0, 0.1667, 0.5434], ["Si", 0.1667, 0.5, 0.501], ["Si", 0.3333, 0.8333, 0.501], ["Si", 0.1667, 1.0, 0.501], ["Si", 0.3333, 0.3333, 0.501], ["Si", 0.5, 0.6667, 0.501], ["Si", 0.5, 0.1667, 0.501], ["Si", 0.6667, 0.5, 0.501], ["Si", 0.8333, 0.8333, 0.501], ["Si", 0.6667, 1.0, 0.501], ["Si", 0.8333, 0.3333, 0.501], ["Si", 0.0, 0.6667, 0.501], ["Si", 0.0, 0.1667, 0.501], ["C", 0.1667, 0.6667, 0.4869], ["C", 0.3333, 0.0, 0.4869], ["C", 0.1667, 0.1667, 0.4869], ["C", 0.3333, 0.5, 0.4869], ["C", 0.5, 0.8333, 0.4869], ["C", 0.5, 0.3333, 0.4869], ["C", 0.6667, 0.6667, 0.4869], ["C", 0.8333, 0.0, 0.4869], ["C", 0.6667, 0.1667, 0.4869], ["C", 0.8333, 0.5, 0.4869], ["C", 0.0, 0.8333, 0.4869], ["C", 0.0, 0.3333, 0.4869], ["Si", 0.1667, 0.6667, 0.4446], ["Si", 0.3333, 0.0, 0.4446], ["Si", 0.1667, 0.1667, 0.4446], ["Si", 0.3333, 0.5, 0.4446], ["Si", 0.5, 0.8333, 0.4446], ["Si", 0.5, 0.3333, 0.4446], ["Si", 0.6667, 0.6667, 0.4446], ["Si", 0.8333, 0.0, 0.4446], ["Si", 0.6667, 0.1667, 0.4446], ["Si", 0.8333, 0.5, 0.4446], ["Si", 0.0, 0.8333, 0.4446], ["Si", 0.0, 0.3333, 0.4446], ["C", 1.0, 0.5, 0.4306], ["C", 0.1667, 0.8333, 0.4306], ["C", 0.0, 0.0, 0.4306], ["C", 0.1667, 0.3333, 0.4306], ["C", 0.3333, 0.6667, 0.4306], ["C", 0.3333, 0.1667, 0.4306], ["C", 0.5, 0.5, 0.4306], ["C", 0.6667, 0.8333, 0.4306], ["C", 0.5, 1.0, 0.4306], ["C", 0.6667, 0.3333, 0.4306], ["C", 0.8333, 0.6667, 0.4306], ["C", 0.8333, 0.1667, 0.4306], ["Si", 1.0, 0.5, 0.3882], ["Si", 0.1667, 0.8333, 0.3882], ["Si", 0.0, 0.0, 0.3882], ["Si", 0.1667, 0.3333, 0.3882], ["Si", 0.3333, 0.6667, 0.3882], ["Si", 0.3333, 0.1667, 0.3882], ["Si", 0.5, 0.5, 0.3882], ["Si", 0.6667, 0.8333, 0.3882], ["Si", 0.5, 1.0, 0.3882], ["Si", 0.6667, 0.3333, 0.3882], ["Si", 0.8333, 0.6667, 0.3882], ["Si", 0.8333, 0.1667, 0.3882], ["C", 0.1667, 0.6667, 0.3741], ["C", 0.3333, 0.0, 0.3741], ["C", 0.1667, 0.1667, 0.3741], ["C", 0.3333, 0.5, 0.3741], ["C", 0.5, 0.8333, 0.3741], ["C", 0.5, 0.3333, 0.3741], ["C", 0.6667, 0.6667, 0.3741], ["C", 0.8333, 0.0, 0.3741], ["C", 0.6667, 0.1667, 0.3741], ["C", 0.8333, 0.5, 0.3741], ["C", 0.0, 0.8333, 0.3741], ["C", 0.0, 0.3333, 0.3741], ["H", 0.1667, 0.6667, 0.3501], ["H", 0.3333, 0.0, 0.3501], ["H", 0.1667, 0.1667, 0.3501], ["H", 0.3333, 0.5, 0.3501], ["H", 0.5, 0.8333, 0.3501], ["H", 0.5, 0.3333, 0.3501], ["H", 0.6667, 0.6667, 0.3501], ["H", 0.8333, 0.0, 0.3501], ["H", 0.6667, 0.1667, 0.3501], ["H", 0.8333, 0.5, 0.3501], ["H", 0.0, 0.8333, 0.3501], ["H", 0.0, 0.3333, 0.3501], ["Si", 0.0014, 0.4984, 0.998], ["Si", 0.1602, 0.8303, 0.9989], ["Si", 0.9956, 0.9995, 0.9996], ["Si", 0.1618, 0.3325, 0.9986], ["Si", 0.326, 0.6668, 0.0001], ["Si", 0.3314, 0.1657, 0.0006], ["Si", 0.4989, 0.5023, 0.0014], ["Si", 0.6555, 0.8282, 0.9988], ["Si", 0.4971, 0.0015, 0.9999], ["Si", 0.6652, 0.3339, 0.0009], ["Si", 0.8291, 0.6697, 0.9992], ["Si", 0.8322, 0.1663, 0.0021], ["C", 0.1616, 0.6657, 0.0141], ["C", 0.3291, 0.9981, 0.0135], ["C", 0.1647, 0.1676, 0.0132], ["C", 0.3286, 0.4991, 0.0131], ["C", 0.4937, 0.8331, 0.0139], ["C", 0.4985, 0.3331, 0.0142], ["C", 0.6642, 0.6682, 0.0147], ["C", 0.8266, 0.9961, 0.0136], ["C", 0.6656, 0.1682, 0.0144], ["C", 0.8331, 0.5016, 0.0122], ["C", 0.9963, 0.8338, 0.0134], ["C", 0.9985, 0.3324, 0.0144], ["Si", 0.1657, 0.6665, 0.0562], ["Si", 0.3323, 0.9991, 0.0562], ["Si", 0.1663, 0.1671, 0.0561], ["Si", 0.332, 0.4996, 0.0561], ["Si", 0.4988, 0.8332, 0.0562], ["Si", 0.4999, 0.3332, 0.0567], ["Si", 0.6667, 0.6676, 0.0565], ["Si", 0.8319, 0.9987, 0.0562], ["Si", 0.6666, 0.1671, 0.0568], ["Si", 0.8338, 0.5006, 0.0557], ["Si", 0.9992, 0.8333, 0.056], ["Si", 0.0003, 0.3336, 0.0565], ["C", 0.1667, 0.5, 0.0704], ["C", 0.3333, 0.8333, 0.0704], ["C", 0.1667, 1.0, 0.0704], ["C", 0.3333, 0.3333, 0.0704], ["C", 0.5, 0.6667, 0.0704], ["C", 0.5, 0.1667, 0.0704], ["C", 0.6667, 0.5, 0.0704], ["C", 0.8333, 0.8333, 0.0704], ["C", 0.6667, 1.0, 0.0704], ["C", 0.8333, 0.3333, 0.0704], ["C", 0.0, 0.6667, 0.0704], ["C", 0.0, 0.1667, 0.0704], ["Si", 0.1667, 0.5, 0.1128], ["Si", 0.3333, 0.8333, 0.1128], ["Si", 0.1667, 1.0, 0.1128], ["Si", 0.3333, 0.3333, 0.1128], ["Si", 0.5, 0.6667, 0.1128], ["Si", 0.5, 0.1667, 0.1128], ["Si", 0.6667, 0.5, 0.1128], ["Si", 0.8333, 0.8333, 0.1128], ["Si", 0.6667, 1.0, 0.1128], ["Si", 0.8333, 0.3333, 0.1128], ["Si", 0.0, 0.6667, 0.1128], ["Si", 0.0, 0.1667, 0.1128], ["C", 0.1667, 0.6667, 0.1269], ["C", 0.3333, 0.0, 0.1269], ["C", 0.1667, 0.1667, 0.1269], ["C", 0.3333, 0.5, 0.1269], ["C", 0.5, 0.8333, 0.1269], ["C", 0.5, 0.3333, 0.1269], ["C", 0.6667, 0.6667, 0.1269], ["C", 0.8333, 0.0, 0.1269], ["C", 0.6667, 0.1667, 0.1269], ["C", 0.8333, 0.5, 0.1269], ["C", 0.0, 0.8333, 0.1269], ["C", 0.0, 0.3333, 0.1269], ["Si", 0.1667, 0.6667, 0.1692], ["Si", 0.3333, 0.0, 0.1692], ["Si", 0.1667, 0.1667, 0.1692], ["Si", 0.3333, 0.5, 0.1692], ["Si", 0.5, 0.8333, 0.1692], ["Si", 0.5, 0.3333, 0.1692], ["Si", 0.6667, 0.6667, 0.1692], ["Si", 0.8333, 0.0, 0.1692], ["Si", 0.6667, 0.1667, 0.1692], ["Si", 0.8333, 0.5, 0.1692], ["Si", 0.0, 0.8333, 0.1692], ["Si", 0.0, 0.3333, 0.1692], ["C", 1.0, 0.5, 0.1832], ["C", 0.1667, 0.8333, 0.1832], ["C", 0.0, 0.0, 0.1832], ["C", 0.1667, 0.3333, 0.1832], ["C", 0.3333, 0.6667, 0.1832], ["C", 0.3333, 0.1667, 0.1832], ["C", 0.5, 0.5, 0.1832], ["C", 0.6667, 0.8333, 0.1832], ["C", 0.5, 1.0, 0.1832], ["C", 0.6667, 0.3333, 0.1832], ["C", 0.8333, 0.6667, 0.1832], ["C", 0.8333, 0.1667, 0.1832], ["Si", 1.0, 0.5, 0.2256], ["Si", 0.1667, 0.8333, 0.2256], ["Si", 0.0, 0.0, 0.2256], ["Si", 0.1667, 0.3333, 0.2256], ["Si", 0.3333, 0.6667, 0.2256], ["Si", 0.3333, 0.1667, 0.2256], ["Si", 0.5, 0.5, 0.2256], ["Si", 0.6667, 0.8333, 0.2256], ["Si", 0.5, 1.0, 0.2256], ["Si", 0.6667, 0.3333, 0.2256], ["Si", 0.8333, 0.6667, 0.2256], ["Si", 0.8333, 0.1667, 0.2256], ["C", 0.1667, 0.6667, 0.2397], ["C", 0.3333, 0.0, 0.2397], ["C", 0.1667, 0.1667, 0.2397], ["C", 0.3333, 0.5, 0.2397], ["C", 0.5, 0.8333, 0.2397], ["C", 0.5, 0.3333, 0.2397], ["C", 0.6667, 0.6667, 0.2397], ["C", 0.8333, 0.0, 0.2397], ["C", 0.6667, 0.1667, 0.2397], ["C", 0.8333, 0.5, 0.2397], ["C", 0.0, 0.8333, 0.2397], ["C", 0.0, 0.3333, 0.2397], ["H", 0.1667, 0.6667, 0.2637], ["H", 0.3333, 0.0, 0.2637], ["H", 0.1667, 0.1667, 0.2637], ["H", 0.3333, 0.5, 0.2637], ["H", 0.5, 0.8333, 0.2637], ["H", 0.5, 0.3333, 0.2637], ["H", 0.6667, 0.6667, 0.2637], ["H", 0.8333, 0.0, 0.2637], ["H", 0.6667, 0.1667, 0.2637], ["H", 0.8333, 0.5, 0.2637], ["H", 0.0, 0.8333, 0.2637], ["H", 0.0, 0.3333, 0.2637], ["Al", 0.4966, 0.305, 0.8115], ["Al", 0.8354, 0.8284, 0.8155], ["O", 0.5587, 0.5459, 0.8732], ["O", 0.4323, 0.94, 0.8592], ["O", 0.4967, 0.5248, 0.6514], ["O", 0.9914, 0.0138, 0.9635], ["O", 0.5019, 0.1908, 0.8976], ["O", 0.1712, 0.1743, 0.7042], ["O", 0.1398, 0.3248, 0.9607], ["O", 0.2438, 0.7931, 0.8101], ["O", 0.3413, 0.1696, 0.9635], ["Al", 0.8198, 0.7197, 0.9253], ["O", 0.4632, 0.2317, 0.7369], ["Al", 0.9188, 0.3356, 0.7407], ["O", 0.4885, 0.7093, 0.769], ["O", 0.3164, 0.6609, 0.963], ["Al", 0.0722, 0.2165, 0.8851], ["O", 0.8257, 0.1713, 0.6513], ["O", 0.9905, 0.8453, 0.6979], ["O", 0.7278, 0.5309, 0.9147], ["O", 0.5089, 0.8561, 0.9118], ["O", 0.8148, 0.6681, 0.9627], ["Al", 0.5291, 0.1236, 0.723], ["O", 0.5752, 0.0098, 0.8091], ["O", 0.1789, 0.1712, 0.9103], ["Al", 0.4811, 0.0019, 0.898], ["O", 0.3464, 0.5587, 0.9171], ["Al", 0.4711, 0.7219, 0.9384], ["Ta", 0.8342, 0.3591, 0.6819], ["O", 0.6006, 0.3426, 0.8451], ["Ta", 0.427, 0.7845, 0.738], ["Ta", 0.0414, 0.1841, 0.6797], ["Al", 0.0027, 0.8985, 0.8724], ["O", 0.9807, 0.4774, 0.65], ["O", 0.3538, 0.0212, 0.7021], ["Al", 0.7825, 0.3973, 0.8329], ["O", 0.1739, 0.9976, 0.7509], ["O", 0.8599, 0.8872, 0.7498], ["Al", 0.3096, 0.9512, 0.8336], ["Ta", 0.3337, 0.1538, 0.922], ["O", 0.5211, 0.9826, 0.7457], ["O", 0.5171, 0.0262, 0.9639], ["O", 0.5418, 0.7257, 0.8327], ["O", 0.0195, 0.4906, 0.9623], ["O", 0.5096, 0.5051, 0.9653], ["O", 0.8079, 0.9732, 0.8091], ["Al", 0.2559, 0.379, 0.8232], ["O", 0.0552, 0.3693, 0.9029], ["O", 0.008, 0.0346, 0.6501], ["O", 0.351, 0.6726, 0.6501], ["O", 0.7185, 0.7897, 0.908], ["Ta", 0.119, 0.5957, 0.8102], ["O", 0.1543, 0.3253, 0.6503], ["Al", 0.6045, 0.4475, 0.9438], ["O", 0.1753, 0.8417, 0.6511], ["Ta", 0.4863, 0.6643, 0.6784], ["Ta", 0.7702, 0.1152, 0.7988], ["O", 0.4973, 0.9972, 0.6492], ["O", 0.9125, 0.5599, 0.8127], ["O", 0.237, 0.7413, 0.7404], ["Al", 0.6596, 0.7388, 0.8681], ["O", 0.9783, 0.308, 0.7028], ["O", 0.1404, 0.215, 0.8084], ["O", 0.7996, 0.3841, 0.7226], ["Al", 0.3432, 0.0048, 0.6645], ["O", 0.1498, 0.8248, 0.963], ["O", 0.9945, 0.8153, 0.908], ["O", 0.2415, 0.5194, 0.8058], ["O", 0.2486, 0.3616, 0.8642], ["O", 0.6755, 0.1129, 0.9115], ["O", 0.9996, 0.596, 0.6986], ["O", 0.6659, 0.1563, 0.6946], ["O", 0.6587, 0.3248, 0.9618], ["O", 0.83, 0.1755, 0.7599], ["O", 0.8337, 0.7797, 0.8534], ["O", 0.6547, 0.851, 0.6505], ["Al", 0.1614, 0.5061, 0.9362], ["O", 0.8628, 0.6746, 0.6498], ["Al", 0.6411, 0.4152, 0.8822], ["O", 0.838, 0.0225, 0.6942], ["O", 0.8329, 0.1697, 0.964], ["Al", 0.6754, 0.1668, 0.948], ["Al", 0.5516, 0.8951, 0.8401], ["O", 0.027, 0.4911, 0.7626], ["Al", 0.1409, 0.0697, 0.825], ["O", 0.6666, 0.3787, 0.7916], ["Al", 0.01, 0.7258, 0.6736], ["Al", 0.5251, 0.6254, 0.7993], ["Al", 0.9861, 0.1566, 0.9455], ["Al", 0.013, 0.8806, 0.7646], ["O", 0.4531, 0.3679, 0.9162], ["O", 0.6263, 0.8104, 0.9628], ["O", 0.2977, 0.9562, 0.9129], ["Al", 0.2851, 0.1185, 0.7254], ["O", 0.6862, 0.9279, 0.8663], ["O", 0.5387, 0.8565, 0.698], ["O", 0.368, 0.6, 0.7111], ["O", 0.1, 0.5554, 0.8503], ["O", 0.6947, 0.3494, 0.6521], ["Ta", 0.8302, 0.8533, 0.7097], ["Al", 0.6647, 0.0096, 0.6741], ["Al", 0.0481, 0.6321, 0.7371], ["O", 0.3432, 0.1229, 0.818], ["O", 0.6605, 0.6857, 0.7005], ["Al", 0.0094, 0.4935, 0.8848], ["O", 0.156, 0.9292, 0.8523], ["O", 0.0342, 0.0711, 0.8594], ["Al", 0.7962, 0.561, 0.7837], ["O", 0.1158, 0.6291, 0.9121], ["O", 0.9383, 0.6862, 0.7582], ["O", 0.3335, 0.1493, 0.6492], ["O", 0.8442, 0.2746, 0.8239], ["O", 0.9117, 0.0898, 0.91], ["Al", 0.3881, 0.4615, 0.8914], ["O", 0.0143, 0.9069, 0.8033], ["Al", 0.7179, 0.9674, 0.905], ["O", 0.8295, 0.4416, 0.8726], ["O", 0.7149, 0.6668, 0.7955], ["O", 0.436, 0.4353, 0.8085], ["Al", 0.1385, 0.7939, 0.9251]]}, "structure_after_r2scan": {"lattice_angstrom": [[9.228, 5.328, 0.0], [-9.228, 5.328, 0.0], [0.0, 0.0, 44.648]], "sites_fractional": [["Si", 0.996, 0.4943, 0.6141], ["Si", 0.168, 0.8345, 0.6129], ["Si", 0.003, 0.005, 0.6137], ["Si", 0.1671, 0.3325, 0.6135], ["Si", 0.3355, 0.6665, 0.614], ["Si", 0.3353, 0.1663, 0.6137], ["Si", 0.5003, 0.5017, 0.6151], ["Si", 0.6668, 0.8337, 0.6137], ["Si", 0.5022, 0.998, 0.612], ["Si", 0.6679, 0.3347, 0.6138], ["Si", 0.8414, 0.6671, 0.6153], ["Si", 0.8319, 0.1656, 0.6127], ["C", 0.1653, 0.6644, 0.6013], ["C", 0.3351, 0.9988, 0.599], ["C", 0.1698, 0.1683, 0.5994], ["C", 0.3333, 0.4995, 0.6], ["C", 0.5007, 0.8318, 0.5988], ["C", 0.5013, 0.3354, 0.6008], ["C", 0.6709, 0.6673, 0.6016], ["C", 0.8334, 0.9998, 0.5998], ["C", 0.6668, 0.1672, 0.5993], ["C", 0.8339, 0.4995, 0.5994], ["C", 0.0026, 0.8369, 0.6001], ["C", 0.9999, 0.3313, 0.5996], ["Si", 0.1662, 0.6659, 0.5579], ["Si", 0.3334, 0.9996, 0.5571], ["Si", 0.1674, 0.167, 0.5574], ["Si", 0.3333, 0.4997, 0.5577], ["Si", 0.4999, 0.8327, 0.5571], ["Si", 0.5003, 0.3342, 0.5579], ["Si", 0.6677, 0.6666, 0.5583], ["Si", 0.8331, 0.9997, 0.5574], ["Si", 0.6667, 0.1669, 0.5571], ["Si", 0.8332, 0.4999, 0.5575], ["Si", 0.0003, 0.8341, 0.5577], ["Si", 0.9998, 0.3329, 0.5574], ["C", 0.1667, 0.5, 0.5434], ["C", 0.3333, 0.8333, 0.5434], ["C", 0.1667, 1.0, 0.5434], ["C", 0.3333, 0.3333, 0.5434], ["C", 0.5, 0.6667, 0.5434], ["C", 0.5, 0.1667, 0.5434], ["C", 0.6667, 0.5, 0.5434], ["C", 0.8333, 0.8333, 0.5434], ["C", 0.6667, 1.0, 0.5434], ["C", 0.8333, 0.3333, 0.5434], ["C", 0.0, 0.6667, 0.5434], ["C", 0.0, 0.1667, 0.5434], ["Si", 0.1667, 0.5, 0.501], ["Si", 0.3333, 0.8333, 0.501], ["Si", 0.1667, 1.0, 0.501], ["Si", 0.3333, 0.3333, 0.501], ["Si", 0.5, 0.6667, 0.501], ["Si", 0.5, 0.1667, 0.501], ["Si", 0.6667, 0.5, 0.501], ["Si", 0.8333, 0.8333, 0.501], ["Si", 0.6667, 1.0, 0.501], ["Si", 0.8333, 0.3333, 0.501], ["Si", 0.0, 0.6667, 0.501], ["Si", 0.0, 0.1667, 0.501], ["C", 0.1667, 0.6667, 0.4869], ["C", 0.3333, 0.0, 0.4869], ["C", 0.1667, 0.1667, 0.4869], ["C", 0.3333, 0.5, 0.4869], ["C", 0.5, 0.8333, 0.4869], ["C", 0.5, 0.3333, 0.4869], ["C", 0.6667, 0.6667, 0.4869], ["C", 0.8333, 0.0, 0.4869], ["C", 0.6667, 0.1667, 0.4869], ["C", 0.8333, 0.5, 0.4869], ["C", 0.0, 0.8333, 0.4869], ["C", 0.0, 0.3333, 0.4869], ["Si", 0.1667, 0.6667, 0.4446], ["Si", 0.3333, 0.0, 0.4446], ["Si", 0.1667, 0.1667, 0.4446], ["Si", 0.3333, 0.5, 0.4446], ["Si", 0.5, 0.8333, 0.4446], ["Si", 0.5, 0.3333, 0.4446], ["Si", 0.6667, 0.6667, 0.4446], ["Si", 0.8333, 0.0, 0.4446], ["Si", 0.6667, 0.1667, 0.4446], ["Si", 0.8333, 0.5, 0.4446], ["Si", 0.0, 0.8333, 0.4446], ["Si", 0.0, 0.3333, 0.4446], ["C", 1.0, 0.5, 0.4306], ["C", 0.1667, 0.8333, 0.4306], ["C", 0.0, 0.0, 0.4306], ["C", 0.1667, 0.3333, 0.4306], ["C", 0.3333, 0.6667, 0.4306], ["C", 0.3333, 0.1667, 0.4306], ["C", 0.5, 0.5, 0.4306], ["C", 0.6667, 0.8333, 0.4306], ["C", 0.5, 1.0, 0.4306], ["C", 0.6667, 0.3333, 0.4306], ["C", 0.8333, 0.6667, 0.4306], ["C", 0.8333, 0.1667, 0.4306], ["Si", 1.0, 0.5, 0.3882], ["Si", 0.1667, 0.8333, 0.3882], ["Si", 0.0, 0.0, 0.3882], ["Si", 0.1667, 0.3333, 0.3882], ["Si", 0.3333, 0.6667, 0.3882], ["Si", 0.3333, 0.1667, 0.3882], ["Si", 0.5, 0.5, 0.3882], ["Si", 0.6667, 0.8333, 0.3882], ["Si", 0.5, 1.0, 0.3882], ["Si", 0.6667, 0.3333, 0.3882], ["Si", 0.8333, 0.6667, 0.3882], ["Si", 0.8333, 0.1667, 0.3882], ["C", 0.1667, 0.6667, 0.3741], ["C", 0.3333, 0.0, 0.3741], ["C", 0.1667, 0.1667, 0.3741], ["C", 0.3333, 0.5, 0.3741], ["C", 0.5, 0.8333, 0.3741], ["C", 0.5, 0.3333, 0.3741], ["C", 0.6667, 0.6667, 0.3741], ["C", 0.8333, 0.0, 0.3741], ["C", 0.6667, 0.1667, 0.3741], ["C", 0.8333, 0.5, 0.3741], ["C", 0.0, 0.8333, 0.3741], ["C", 0.0, 0.3333, 0.3741], ["H", 0.1667, 0.6667, 0.3501], ["H", 0.3333, 0.0, 0.3501], ["H", 0.1667, 0.1667, 0.3501], ["H", 0.3333, 0.5, 0.3501], ["H", 0.5, 0.8333, 0.3501], ["H", 0.5, 0.3333, 0.3501], ["H", 0.6667, 0.6667, 0.3501], ["H", 0.8333, 0.0, 0.3501], ["H", 0.6667, 0.1667, 0.3501], ["H", 0.8333, 0.5, 0.3501], ["H", 0.0, 0.8333, 0.3501], ["H", 0.0, 0.3333, 0.3501], ["Si", 0.0043, 0.4986, 0.998], ["Si", 0.1626, 0.8303, 0.9986], ["Si", 0.9972, 0.0, 0.9998], ["Si", 0.1644, 0.3326, 0.9994], ["Si", 0.3292, 0.6679, 0.0007], ["Si", 0.3322, 0.1651, 0.0011], ["Si", 0.5004, 0.5014, 0.0013], ["Si", 0.6584, 0.8284, 0.9992], ["Si", 0.4994, 0.0015, 0.0001], ["Si", 0.6663, 0.3334, 0.001], ["Si", 0.829, 0.6667, 0.9985], ["Si", 0.8348, 0.1666, 0.0026], ["C", 0.1638, 0.6663, 0.0142], ["C", 0.3306, 0.9977, 0.0135], ["C", 0.1662, 0.1671, 0.0137], ["C", 0.3312, 0.4997, 0.0134], ["C", 0.4964, 0.8338, 0.0142], ["C", 0.4995, 0.3323, 0.0144], ["C", 0.6663, 0.6675, 0.0146], ["C", 0.8285, 0.9963, 0.014], ["C", 0.6675, 0.1684, 0.0145], ["C", 0.8347, 0.501, 0.0121], ["C", 0.9969, 0.8324, 0.0127], ["C", 0.0004, 0.3328, 0.0148], ["Si", 0.1659, 0.6666, 0.0561], ["Si", 0.3324, 0.9987, 0.0561], ["Si", 0.1665, 0.1669, 0.0562], ["Si", 0.3325, 0.4996, 0.0561], ["Si", 0.4991, 0.8334, 0.0563], ["Si", 0.5001, 0.3331, 0.0567], ["Si", 0.6672, 0.6674, 0.0564], ["Si", 0.832, 0.9985, 0.0563], ["Si", 0.6669, 0.1671, 0.0568], ["Si", 0.8341, 0.5005, 0.0556], ["Si", 0.999, 0.8328, 0.0557], ["Si", 0.0006, 0.3337, 0.0566], ["C", 0.1667, 0.5, 0.0704], ["C", 0.3333, 0.8333, 0.0704], ["C", 0.1667, 1.0, 0.0704], ["C", 0.3333, 0.3333, 0.0704], ["C", 0.5, 0.6667, 0.0704], ["C", 0.5, 0.1667, 0.0704], ["C", 0.6667, 0.5, 0.0704], ["C", 0.8333, 0.8333, 0.0704], ["C", 0.6667, 1.0, 0.0704], ["C", 0.8333, 0.3333, 0.0704], ["C", 0.0, 0.6667, 0.0704], ["C", 0.0, 0.1667, 0.0704], ["Si", 0.1667, 0.5, 0.1128], ["Si", 0.3333, 0.8333, 0.1128], ["Si", 0.1667, 1.0, 0.1128], ["Si", 0.3333, 0.3333, 0.1128], ["Si", 0.5, 0.6667, 0.1128], ["Si", 0.5, 0.1667, 0.1128], ["Si", 0.6667, 0.5, 0.1128], ["Si", 0.8333, 0.8333, 0.1128], ["Si", 0.6667, 1.0, 0.1128], ["Si", 0.8333, 0.3333, 0.1128], ["Si", 0.0, 0.6667, 0.1128], ["Si", 0.0, 0.1667, 0.1128], ["C", 0.1667, 0.6667, 0.1269], ["C", 0.3333, 0.0, 0.1269], ["C", 0.1667, 0.1667, 0.1269], ["C", 0.3333, 0.5, 0.1269], ["C", 0.5, 0.8333, 0.1269], ["C", 0.5, 0.3333, 0.1269], ["C", 0.6667, 0.6667, 0.1269], ["C", 0.8333, 0.0, 0.1269], ["C", 0.6667, 0.1667, 0.1269], ["C", 0.8333, 0.5, 0.1269], ["C", 0.0, 0.8333, 0.1269], ["C", 0.0, 0.3333, 0.1269], ["Si", 0.1667, 0.6667, 0.1692], ["Si", 0.3333, 0.0, 0.1692], ["Si", 0.1667, 0.1667, 0.1692], ["Si", 0.3333, 0.5, 0.1692], ["Si", 0.5, 0.8333, 0.1692], ["Si", 0.5, 0.3333, 0.1692], ["Si", 0.6667, 0.6667, 0.1692], ["Si", 0.8333, 0.0, 0.1692], ["Si", 0.6667, 0.1667, 0.1692], ["Si", 0.8333, 0.5, 0.1692], ["Si", 0.0, 0.8333, 0.1692], ["Si", 0.0, 0.3333, 0.1692], ["C", 1.0, 0.5, 0.1832], ["C", 0.1667, 0.8333, 0.1832], ["C", 0.0, 0.0, 0.1832], ["C", 0.1667, 0.3333, 0.1832], ["C", 0.3333, 0.6667, 0.1832], ["C", 0.3333, 0.1667, 0.1832], ["C", 0.5, 0.5, 0.1832], ["C", 0.6667, 0.8333, 0.1832], ["C", 0.5, 1.0, 0.1832], ["C", 0.6667, 0.3333, 0.1832], ["C", 0.8333, 0.6667, 0.1832], ["C", 0.8333, 0.1667, 0.1832], ["Si", 1.0, 0.5, 0.2256], ["Si", 0.1667, 0.8333, 0.2256], ["Si", 0.0, 0.0, 0.2256], ["Si", 0.1667, 0.3333, 0.2256], ["Si", 0.3333, 0.6667, 0.2256], ["Si", 0.3333, 0.1667, 0.2256], ["Si", 0.5, 0.5, 0.2256], ["Si", 0.6667, 0.8333, 0.2256], ["Si", 0.5, 1.0, 0.2256], ["Si", 0.6667, 0.3333, 0.2256], ["Si", 0.8333, 0.6667, 0.2256], ["Si", 0.8333, 0.1667, 0.2256], ["C", 0.1667, 0.6667, 0.2397], ["C", 0.3333, 0.0, 0.2397], ["C", 0.1667, 0.1667, 0.2397], ["C", 0.3333, 0.5, 0.2397], ["C", 0.5, 0.8333, 0.2397], ["C", 0.5, 0.3333, 0.2397], ["C", 0.6667, 0.6667, 0.2397], ["C", 0.8333, 0.0, 0.2397], ["C", 0.6667, 0.1667, 0.2397], ["C", 0.8333, 0.5, 0.2397], ["C", 0.0, 0.8333, 0.2397], ["C", 0.0, 0.3333, 0.2397], ["H", 0.1667, 0.6667, 0.2637], ["H", 0.3333, 0.0, 0.2637], ["H", 0.1667, 0.1667, 0.2637], ["H", 0.3333, 0.5, 0.2637], ["H", 0.5, 0.8333, 0.2637], ["H", 0.5, 0.3333, 0.2637], ["H", 0.6667, 0.6667, 0.2637], ["H", 0.8333, 0.0, 0.2637], ["H", 0.6667, 0.1667, 0.2637], ["H", 0.8333, 0.5, 0.2637], ["H", 0.0, 0.8333, 0.2637], ["H", 0.0, 0.3333, 0.2637], ["Al", 0.5233, 0.3141, 0.8137], ["Al", 0.849, 0.8404, 0.8155], ["O", 0.5546, 0.5709, 0.873], ["O", 0.4584, 0.9543, 0.8603], ["O", 0.494, 0.5158, 0.6516], ["O", 0.9942, 0.0173, 0.9638], ["O", 0.5311, 0.2002, 0.9001], ["O", 0.1826, 0.1764, 0.7043], ["O", 0.1458, 0.326, 0.9617], ["O", 0.2752, 0.8053, 0.8136], ["O", 0.3397, 0.1666, 0.9641], ["Al", 0.8354, 0.7146, 0.9232], ["O", 0.477, 0.2265, 0.7369], ["Al", 0.9273, 0.3451, 0.7362], ["O", 0.5222, 0.7069, 0.7674], ["O", 0.3229, 0.6647, 0.9637], ["Al", 0.0869, 0.2161, 0.8852], ["O", 0.8193, 0.1601, 0.6505], ["O", 0.9853, 0.8497, 0.6972], ["O", 0.7376, 0.5231, 0.9123], ["O", 0.523, 0.8554, 0.9123], ["O", 0.8068, 0.6519, 0.9612], ["Al", 0.5296, 0.1071, 0.7237], ["O", 0.5961, 0.0292, 0.8098], ["O", 0.1902, 0.1622, 0.9097], ["Al", 0.4986, 0.0027, 0.8992], ["O", 0.3537, 0.5566, 0.9194], ["Al", 0.4772, 0.7214, 0.9392], ["Ta", 0.8201, 0.3323, 0.6772], ["O", 0.6301, 0.3506, 0.8471], ["Ta", 0.4399, 0.7734, 0.74], ["Ta", 0.0478, 0.1783, 0.6797], ["Al", 0.0189, 0.9029, 0.8719], ["O", 0.9744, 0.4692, 0.6507], ["O", 0.3577, 0.0142, 0.7024], ["Al", 0.8099, 0.4022, 0.8323], ["O", 0.1848, 0.9997, 0.7503], ["O", 0.8659, 0.884, 0.7503], ["Al", 0.3342, 0.9648, 0.8353], ["Ta", 0.3508, 0.1629, 0.9228], ["O", 0.5294, 0.9729, 0.7467], ["O", 0.5224, 0.0272, 0.9641], ["O", 0.5779, 0.7496, 0.8294], ["O", 0.0262, 0.4915, 0.9625], ["O", 0.5131, 0.5023, 0.9654], ["O", 0.8275, 0.9878, 0.8067], ["Al", 0.2794, 0.3856, 0.824], ["O", 0.0756, 0.3707, 0.9043], ["O", 0.0086, 0.0297, 0.6499], ["O", 0.3521, 0.6695, 0.6504], ["O", 0.7435, 0.7974, 0.9082], ["Ta", 0.1512, 0.6096, 0.8103], ["O", 0.1555, 0.3215, 0.6504], ["Al", 0.6215, 0.4607, 0.9439], ["O", 0.1807, 0.8468, 0.6507], ["Ta", 0.4848, 0.6557, 0.6783], ["Ta", 0.7857, 0.127, 0.7958], ["O", 0.5004, 0.9938, 0.6493], ["O", 0.9432, 0.5696, 0.8143], ["O", 0.2603, 0.7297, 0.7546], ["Al", 0.6766, 0.75, 0.868], ["O", 0.9812, 0.2999, 0.7006], ["O", 0.1659, 0.2236, 0.8083], ["O", 0.8249, 0.4083, 0.7144], ["Al", 0.348, 0.0036, 0.6644], ["O", 0.154, 0.8245, 0.9626], ["O", 0.0114, 0.8131, 0.907], ["O", 0.2693, 0.5284, 0.806], ["O", 0.26, 0.3614, 0.865], ["O", 0.6902, 0.1119, 0.9129], ["O", 0.0813, 0.6603, 0.702], ["O", 0.6652, 0.1431, 0.6953], ["O", 0.6619, 0.3253, 0.9619], ["O", 0.8259, 0.1875, 0.7562], ["O", 0.8501, 0.788, 0.8531], ["O", 0.6546, 0.8429, 0.6506], ["Al", 0.1727, 0.5067, 0.9376], ["O", 0.8761, 0.6698, 0.6507], ["Al", 0.6765, 0.3779, 0.8852], ["O", 0.8403, 0.0181, 0.6941], ["O", 0.8381, 0.172, 0.9647], ["Al", 0.6811, 0.1677, 0.9486], ["Al", 0.5761, 0.9103, 0.8396], ["O", 0.029, 0.4875, 0.7606], ["Al", 0.1586, 0.076, 0.8252], ["O", 0.6957, 0.3877, 0.7941], ["Al", 0.025, 0.7349, 0.6754], ["Al", 0.552, 0.6296, 0.7997], ["Al", 0.9919, 0.1618, 0.9461], ["Al", 0.024, 0.8871, 0.7646], ["O", 0.4611, 0.3708, 0.917], ["O", 0.6315, 0.8102, 0.9633], ["O", 0.3188, 0.964, 0.9134], ["Al", 0.297, 0.1211, 0.7251], ["O", 0.7033, 0.936, 0.8671], ["O", 0.5441, 0.8486, 0.6988], ["O", 0.3673, 0.5952, 0.7117], ["O", 0.1304, 0.5626, 0.8503], ["O", 0.681, 0.335, 0.6506], ["Ta", 0.8236, 0.8462, 0.7104], ["Al", 0.6653, 0.9974, 0.6739], ["Al", 0.0831, 0.6507, 0.7399], ["O", 0.3683, 0.1348, 0.8198], ["O", 0.6582, 0.6738, 0.7004], ["Al", 0.0417, 0.4969, 0.8846], ["O", 0.1765, 0.9394, 0.8527], ["O", 0.0466, 0.0738, 0.8589], ["Al", 0.8268, 0.5714, 0.7855], ["O", 0.1355, 0.6331, 0.9124], ["O", 0.9634, 0.6958, 0.7599], ["O", 0.3388, 0.1489, 0.6495], ["O", 0.8723, 0.2824, 0.8218], ["O", 0.9265, 0.0957, 0.9103], ["Al", 0.3992, 0.4685, 0.892], ["O", 0.0293, 0.9159, 0.8035], ["Al", 0.7344, 0.9682, 0.906], ["O", 0.8586, 0.4254, 0.8732], ["O", 0.7403, 0.6717, 0.7965], ["O", 0.4617, 0.4423, 0.8104], ["Al", 0.1583, 0.7995, 0.9247]]}, "definitions": "The barrier for holes is the channel's valence edge less the insulator's, and that for electrons is the insulator's conduction edge less the channel's. By our own rule, the glass's valence edge passes over one filled level for every 20 anions, which in oxides usually puts it 0.2 to 0.7 eV under the highest, and with nitrogen can put it further. Its conduction edge passes over up to as many empty levels that are spread over fewer than ten atoms.", "run_times": ["r²SCAN and HSE06 on the channel's crystal (8 atoms): 8 s on 16 vCPUs (Intel Xeon).", "melt, quench and vibrations of the glass with PET-MAD, 6 runs (119 atoms): 1,177 to 2,408 s each on 4 vCPUs (AMD EPYC, Intel Xeon).", "r²SCAN relaxation of the glass in the DFT code, 6 runs (119 atoms): 113 to 443 s each on 16 vCPUs (AMD EPYC, Intel Xeon).", "levels of the glass in the DFT code, once with HSE06 and twice with dielectric-dependent PBE0, 6 runs (119 atoms): 193 to 352 s each on 16 vCPUs (AMD EPYC, Intel Xeon).", "melt and quench of the insulator on the channel with PET-MAD, 10 runs (288 atoms): 744 to 1,725 s each on 16 vCPUs (AMD EPYC, Intel Xeon).", "r²SCAN relaxation of the stack in the DFT code, 10 runs (384 atoms): 143 to 605 s each on 16 vCPUs (AMD EPYC, Intel Xeon)."]}